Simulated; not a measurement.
{"formula": "Na6Si3OS8", "space_group": "P2_1/c", "property": "relaxed structure and ground state", "method": {"name": "r²SCAN", "program": "VASP 6.6.1", "in_general": "The crystal is relaxed with density functional theory in VASP, a plane-wave PAW code, using r²SCAN, a meta-GGA functional, with spin. DFT starts from a learned potential's guess (PET-MAD or PET-OMat) where that lies near the starting structure, and from the starting structure too where the guess goes far. A few collinear magnetic orders are tried wherever a moment survives, and the relaxation keeps the starting symmetry unless such an order lowers it. All this is at 0 K, for perfectly ordered crystals, without zero-point energy, spin–orbit coupling, a Hubbard U or long-range dispersion forces. VASP gives the energies, forces and stresses, and our own optimiser moves the atoms and the cell, with the stress corrected for the finite cutoff."}, "values": {"volume_Å3_per_atom": 21.77, "density_g_per_cm3": 2.1, "formation_energy_eV_per_atom": -1.384, "cohesive_energy_eV_per_atom": 3.98, "band_gap_eV": 4.12, "least_direct_gap_eV": 4.18, "magnetic_order": "none"}, "structure": {"cell": {"a": 6.782, "b": 14.299, "c": 17.461, "beta": 112.23}, "sites": [["Na", "4e", 0.0104, 0.0748, 0.0888], ["Na", "4e", 0.0727, 0.6514, 0.863], ["Na", "4e", 0.1026, 0.1867, 0.3256], ["Na", "4e", 0.2746, 0.062, 0.528], ["Na", "4e", 0.3474, 0.5014, 0.2917], ["Na", "4e", 0.4593, 0.1723, 0.9871], ["Si", "4e", 0.1909, 0.6456, 0.6507], ["Si", "4e", 0.3042, 0.6431, 0.1246], ["Si", "4e", 0.4885, 0.2326, 0.1753], ["O", "4e", 0.1865, 0.742, 0.1294], ["S", "4e", 0.0862, 0.5382, 0.1228], ["S", "4e", 0.1035, 0.1156, 0.8436], ["S", "4e", 0.209, 0.2468, 0.0719], ["S", "4e", 0.2458, 0.6761, 0.3417], ["S", "4e", 0.287, 0.5616, 0.5739], ["S", "4e", 0.4115, 0.1413, 0.2603], ["S", "4e", 0.4184, 0.6357, 0.0302], ["S", "4e", 0.4358, 0.6282, 0.775]], "relaxed_in": "r²SCAN", "starting_structure": "a measured one from the Crystallography Open Database", "before_relaxation": {"space_group": "P2_1/c", "cell": {"a": 6.801, "b": 14.341, "c": 17.514, "beta": 112.29}, "sites": [["Na", "4e", 0.0116, 0.0765, 0.0881], ["Na", "4e", 0.0699, 0.6512, 0.8616], ["Na", "4e", 0.1075, 0.186, 0.327], ["Na", "4e", 0.2742, 0.0625, 0.5278], ["Na", "4e", 0.3455, 0.5009, 0.2918], ["Na", "4e", 0.4573, 0.1704, 0.9873], ["Si", "4e", 0.1939, 0.6462, 0.6509], ["Si", "4e", 0.3045, 0.6436, 0.1243], ["Si", "4e", 0.4916, 0.2331, 0.1772], ["O", "4e", 0.186, 0.7423, 0.1277], ["S", "4e", 0.0889, 0.539, 0.1229], ["S", "4e", 0.0972, 0.1156, 0.8424], ["S", "4e", 0.2138, 0.2475, 0.0738], ["S", "4e", 0.2456, 0.6774, 0.3407], ["S", "4e", 0.2883, 0.5613, 0.5746], ["S", "4e", 0.4139, 0.1415, 0.2609], ["S", "4e", 0.4199, 0.6358, 0.0308], ["S", "4e", 0.4365, 0.6293, 0.7738]]}}, "measured": ["The calculation began from the structure of COD 7044187 (Wu et al., Dalton Trans., 2017, doi:10.1039/C7DT03125D)."], "notes_on_the_results": {"notes": ["Relaxed Na₆Si₃OS₈: space group P2_1/c, 72 atoms in the primitive cell, 21.77 Å³ per atom, 2.10 g/cm³", "Neighbours: Na1 has 6 S at 2.79 to 3.33 Å [NaS₆ octahedron, uneven bonds, angles 66 to 103°]. Na2 has 6 S (4 at 2.82 to 2.98 and 2 at 3.38 Å) [1 more S at 4.01 Å]. Na3 has 1 O at 2.50 Å, 5 S (4 at 2.80 to 2.99 and 1 at 3.35 Å) and 2 Si at 3.24 and 3.25 Å. Na4 has 6 S (5 at 2.83 to 2.99 and 1 at 3.39 Å) and 1 Si at 3.35 Å [NaS₆ octahedron, uneven bonds, angles 64 to 102°]. Na5 has 6 S at 2.74 to 2.94 Å [NaS₆ octahedron, angles 73 to 105°]. Na6 has 5 S at 2.83 to 2.92 Å [NaS₅ square pyramid]. Si1 and Si2 have 1 O at 1.64 to 1.65 Å and 3 S at 2.07 to 2.20 Å [SiOS₃ tetrahedron, angles 104 to 117°]. Si3 has 4 S at 2.07 to 2.18 Å [SiS₄ tetrahedron, angles 105 to 118°]. O has 2 Si at 1.64 and 1.65 Å (152° apart) and 1 Na at 2.50 Å. S1 and S4 have 1 Si at 2.09 to 2.10 Å and 5 Na at 2.80 to 2.99 Å. S2 has 1 Si at 2.08 Å and 5 Na at 2.74 to 3.38 Å. S3 and S5 have 1 Si at 2.07 to 2.08 Å and 4 Na at 2.79 to 2.95 Å. S6 has 2 Si at 2.18 and 2.20 Å (105° apart) and 3 Na (1 at 2.81, 1 at 2.94 and 1 at 3.33 Å). S7 has 1 Si at 2.07 Å and 5 Na (4 at 2.84 to 2.99 and 1 at 3.35 Å). S8 has 2 Si at 2.15 and 2.19 Å (106° apart) and 3 Na (1 at 2.87, 1 at 3.38 and 1 at 3.39 Å). The shortest Si–Si distance is 3.19 Å and Na–Na 3.56 Å.", "Formation energy: −1.384 eV per atom, from bcc Na (space group Im-3m), Si (space group Fd-3m), O₂ molecules and orthorhombic S₈ (space group Fddd).", "Magnetism: no moments survive from a start with parallel spins.", "Band gap (r²SCAN): 4.12 eV, indirect, from the zone-boundary point k = (0.5, 0, 0) to Γ. The least direct gap is 4.18 eV, at the zone-boundary point k = (0.5, 0, 0). Here k is in the reciprocal axes of the conventional cell."]}, "run_times": {"this_calculation": ["The learned potential PET-MAD, first guess at the structure, which DFT may not use (72 atoms): 26 s on 4 vCPUs (AMD EPYC).", "VASP, r²SCAN single point, 2 runs (72 atoms): 12 min (4 k-points, spin-polarised, light settings) and 29 min (16 k-points) on 16 vCPUs.", "The learned potential PET-OMat, finite-difference Hessian to precondition DFT's relaxation (72 atoms): 35 s on 4 vCPUs (AMD EPYC).", "VASP, r²SCAN relaxation (72 atoms, 4 k-points, 3 steps): 21 min on 32 vCPUs (AMD EPYC).", "VASP, r²SCAN single point with band energies (72 atoms, 8 k-points, bands at 77 k-points): 70 min on 32 vCPUs (AMD EPYC).", "Together these used 59 vCPU-hours."]}}